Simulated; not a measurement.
{"material": "amorphous Sn₆₂Ga₂₀Hf₁₀Si₈ oxide", "family": "amorphous oxide semiconductors", "design": {"base": "Sn", "second": "Hf", "second_percent": 10, "third": "Si", "third_percent": 8, "fourth": "Ga", "fourth_percent": 20}, "nominal_atomic_percent": {"Ga": 6.9, "Hf": 3.45, "O": 65.52, "Si": 2.76, "Sn": 21.38}, "method": "One cell of this glass, which learned potentials quenched from the melt and DFT then relaxed. One cell's values scatter about the glass's. Springs kept the hot anions from pairing. So fast a quench leaves more disorder than a real glass has, and the composition may really crystallise or unmix. VASP then calculated the cells in r²SCAN+rVV10 at one k-point, without spin. A cell counts as relaxed if no force is over 0.15 eV/Å. A learned potential proposes how the ions follow a strain or a field, and directions in which it slides are pinned. That can leave one cell's modulus a fifth too high. The moduli are Voigt's averages, an upper bound. Neighbours are counted within 1.32 times the cation's usual distance to its three nearest anions, and their means are over the cations. The mean bond length averages each kind of bond's median. The formation energy is from the elements' crystals and molecules, whose runs had their own cutoff and k-meshes, with no correction. The electrons' responses are plain r²SCAN's. ε∞ is from our DFT code, by perturbation theory on a 3×3×3 mesh, with the cells as VASP had relaxed them. The ions' part of κ is VASP's, with Born charges from a finite field at one k-point. The spectrum is VASP's, of independent electrons on a 3×3×3 mesh, with the empty bands raised by HSE06's shift. Tauc's line is fitted where α is 30,000 to 200,000 per cm, and no gap is given where it ends well below the cells' lowest transitions. The index is at 633 nm, from our DFT code's ε∞, with that spectrum's dispersion.", "check_against_measurements": {"summary": "Against measurements on dense films and bulk glasses of oxides and oxynitrides, this method's mean error, and its root-mean-square error in a change, were: density 1% low and 5% (45 cases); Young's modulus 18% low and 21% (29 cases); index 1% high and 3% (34 cases); dielectric constant κ 3% low and 37% (76 cases); Tauc gap 13% low and 23% (31 cases, and 1 with no value). Over amorphous materials of all sorts, they were 1% high and 2% for 50 bond lengths, and 1% high and 13% for 53 coordination numbers. No formation energy or thermal conductivity was compared. Those cases had ε∞ from VASP's finite field at one k-point, so the index and κ with our DFT code's ε∞ haven't been compared with measurements.", "properties": {"density": {"bar": "met", "least_change_taken_as_resolved": "12%"}, "Young's modulus": {"bar": "missed, with an error in a change of 21% (23% among films), against a bar of 11% and 64% for predicting no change", "least_change_taken_as_resolved": "26%"}, "refractive index": {"bar": "missed, with an error in a change of 4.1% among films, against a bar of 3.5% and 19% for predicting no change", "least_change_taken_as_resolved": "7%"}, "dielectric constant κ": {"bar": "missed, with an error in a change of 37% (45% among films), against a bar of 15% and 90% for predicting no change", "least_change_taken_as_resolved": "57%"}, "mean bond length": {"bar": "missed, with an error in a change of 2.7% among films, against a bar of 2% and 22% for predicting no change", "least_change_taken_as_resolved": "4%"}, "mean coordination number": {"bar": "missed, with an error in a change of 13% (15% among films), against a bar of 10% and 69% for predicting no change", "least_change_taken_as_resolved": "17%"}}}, "atoms_in_the_cell": {"Ga": 6, "Hf": 4, "O": 65, "Si": 3, "Sn": 21}, "density_g_per_cm3": 6.186, "youngs_modulus_gpa": 118.45, "mean_coordination": 5.588, "mean_bond_length_angstrom": 2.023, "formation_energy_ev_per_atom": -2.082, "static_dielectric_constant": 12.718, "refractive_index": 2.018, "tauc_gap_ev": 3.018, "bulk_modulus_gpa": 107.013, "shear_modulus_gpa": 45.02, "electronic_dielectric_constant": 3.92, "hse06_gap_between_levels_at_gamma_ev": 2.737, "failures": [], "structure_from_the_learned_potential": {"cubic_cell_side_angstrom": 10.869, "positions_angstrom": {"Ga": [[6.06, 2.612, 7.482], [3.596, 2.809, 5.614], [9.515, 2.509, 9.074], [5.758, 8.77, 3.065], [7.264, 4.975, 6.567], [6.854, 3.506, 3.42]], "Hf": [[1.359, 8.035, 0.334], [3.948, 10.191, 1.012], [8.908, 4.363, 0.66], [5.107, 5.87, 4.482]], "O": [[7.991, 5.921, 10.609], [7.871, 0.777, 5.142], [1.529, 4.352, 10.004], [7.763, 3.009, 6.938], [6.38, 6.598, 6.038], [1.321, 8.148, 5.657], [2.167, 1.984, 6.596], [10.781, 6.94, 10.53], [0.579, 5.632, 4.516], [8.564, 0.898, 8.662], [3.147, 0.578, 9.477], [3.768, 5.847, 9.627], [9.211, 8.035, 4.544], [10.311, 0.412, 5.484], [6.388, 1.745, 3.075], [3.492, 3.165, 8.612], [8.394, 7.984, 1.575], [8.928, 5.507, 4.52], [5.82, 4.45, 7.757], [5.806, 8.995, 1.19], [2.001, 8.111, 9.135], [7.687, 9.938, 10.295], [8.667, 3.002, 4.082], [10.079, 5.512, 2.073], [3.944, 9.612, 2.906], [1.842, 10.061, 0.595], [3.551, 8.389, 0.199], [4.844, 4.214, 3.109], [8.225, 2.593, 10.66], [2.999, 2.067, 4.063], [5.426, 0.752, 0.423], [9.853, 9.192, 6.96], [9.777, 4.306, 9.634], [7.571, 4.669, 2.16], [8.827, 5.723, 7.175], [7.344, 9.516, 6.908], [7.061, 9.938, 3.703], [1.929, 4.917, 7.258], [1.366, 8.058, 2.49], [8.787, 0.631, 2.547], [0.067, 6.862, 7.606], [4.078, 7.067, 7.319], [3.299, 6.719, 3.831], [0.497, 2.001, 9.429], [10.702, 9.497, 9.442], [5.859, 1.887, 9.137], [10.083, 2.871, 1.814], [3.971, 4.56, 5.702], [0.597, 0.818, 2.856], [4.401, 9.598, 7.768], [6.345, 6.984, 3.249], [3.21, 1.503, 1.191], [6.49, 4.41, 4.955], [5.927, 7.901, 9.178], [8.442, 7.873, 9.104], [10.311, 2.931, 7.41], [10.309, 0.598, 0.442], [4.846, 8.428, 4.972], [0.238, 2.852, 4.908], [1.658, 4.142, 2.644], [4.791, 1.643, 6.505], [3.81, 3.929, 0.486], [1.464, 10.588, 7.849], [2.599, 10.541, 5.318], [2.327, 6.172, 0.893]], "Si": [[10.205, 1.204, 1.913], [2.77, 5.049, 10.664], [7.481, 0.658, 3.509]], "Sn": [[1.36, 3.337, 8.205], [0.886, 8.707, 7.579], [8.739, 9.786, 5.381], [1.641, 6.129, 2.861], [9.289, 2.206, 5.828], [8.353, 6.61, 2.943], [7.219, 7.946, 10.828], [4.137, 2.142, 10.274], [3.96, 7.909, 9.2], [1.239, 1.088, 4.713], [3.359, 3.106, 2.384], [2.838, 8.687, 4.405], [3.874, 5.082, 7.69], [8.835, 9.739, 8.618], [10.36, 4.072, 3.521], [0.988, 0.196, 9.995], [7.184, 0.954, 10.345], [5.735, 8.3, 6.845], [10.161, 6.605, 5.755], [9.582, 6.242, 9.085], [3.295, 0.342, 7.326]]}}, "structure_relaxed_by_dft": {"cubic_cell_side_angstrom": 10.843, "positions_angstrom": {"Ga": [[6.055, 2.606, 7.466], [3.614, 2.781, 5.583], [9.486, 2.519, 9.034], [5.718, 8.743, 3.066], [7.261, 4.97, 6.548], [6.834, 3.515, 3.408]], "Hf": [[1.365, 8.028, 0.344], [3.942, 10.193, 0.996], [8.948, 4.37, 0.662], [5.074, 5.873, 4.466]], "O": [[7.982, 5.916, 10.605], [7.834, 0.778, 5.148], [1.551, 4.294, 10.015], [7.763, 3.013, 6.941], [6.366, 6.592, 6.014], [1.273, 8.114, 5.629], [2.168, 1.973, 6.569], [10.763, 6.919, 10.521], [0.604, 5.582, 4.536], [8.534, 0.905, 8.627], [3.164, 0.56, 9.465], [3.752, 5.837, 9.593], [9.193, 8.014, 4.524], [10.278, 0.391, 5.474], [6.339, 1.747, 3.084], [3.485, 3.135, 8.567], [8.399, 7.99, 1.576], [8.925, 5.496, 4.517], [5.798, 4.447, 7.736], [5.791, 8.966, 1.185], [1.996, 8.113, 9.121], [7.633, 9.921, 10.256], [8.641, 2.991, 4.088], [10.139, 5.52, 2.092], [3.901, 9.604, 2.881], [1.828, 10.046, 0.609], [3.546, 8.381, 0.2], [4.853, 4.215, 3.085], [8.221, 2.613, 10.645], [3.01, 2.028, 4.032], [5.432, 0.776, 0.461], [9.816, 9.156, 6.935], [9.777, 4.312, 9.598], [7.615, 4.669, 2.163], [8.818, 5.731, 7.156], [7.316, 9.489, 6.879], [7.031, 9.907, 3.711], [1.904, 4.938, 7.267], [1.361, 8.051, 2.526], [8.734, 0.638, 2.539], [0.083, 6.853, 7.608], [4.043, 7.06, 7.285], [3.262, 6.669, 3.794], [0.488, 1.987, 9.395], [10.657, 9.487, 9.407], [5.862, 1.894, 9.134], [10.067, 2.859, 1.82], [3.936, 4.547, 5.672], [0.577, 0.775, 2.858], [4.396, 9.577, 7.746], [6.331, 6.952, 3.225], [3.181, 1.508, 1.16], [6.454, 4.398, 4.956], [5.915, 7.858, 9.151], [8.418, 7.86, 9.089], [10.297, 2.954, 7.374], [10.26, 0.587, 0.436], [4.796, 8.361, 4.93], [0.249, 2.826, 4.897], [1.661, 4.103, 2.62], [4.803, 1.61, 6.484], [3.849, 3.932, 0.484], [1.462, 10.573, 7.83], [2.579, 10.476, 5.303], [2.329, 6.17, 0.897]], "Si": [[10.166, 1.188, 1.913], [2.783, 5.038, 10.652], [7.435, 0.66, 3.516]], "Sn": [[1.357, 3.333, 8.185], [0.876, 8.699, 7.561], [8.708, 9.759, 5.357], [1.586, 6.087, 2.839], [9.267, 2.189, 5.821], [8.343, 6.613, 2.944], [7.2, 7.925, 10.81], [4.134, 2.146, 10.24], [3.954, 7.889, 9.176], [1.24, 1.067, 4.706], [3.367, 3.096, 2.374], [2.77, 8.643, 4.332], [3.859, 5.073, 7.657], [8.792, 9.72, 8.589], [10.327, 4.049, 3.534], [0.974, 0.196, 9.977], [7.185, 0.97, 10.351], [5.705, 8.28, 6.816], [10.175, 6.601, 5.745], [9.564, 6.243, 9.059], [3.297, 0.343, 7.314]]}}, "run_times": ["r²SCAN response to a field in our DFT code, 4 runs (99 to 104 atoms): 30 to 42 s each on one H100."]}